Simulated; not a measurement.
{"material": "amorphous As₂₇Sb₂₃Se₅₀", "family": "infrared chalcogenide glasses", "design": {"base": "Se", "second": "As", "second_percent": 27, "third": "Sb", "third_percent": 23, "fourth": null, "fourth_percent": 0}, "nominal_atomic_percent": {"As": 27.0, "Sb": 23.0, "Se": 50.0}, "method": "One cell of this glass, which learned potentials quenched from the melt and DFT then relaxed. One cell's values scatter about the glass's. The melts were cooled under a load, which was chosen to bring six trial glasses near their measured densities. So fast a quench leaves more disorder than a real glass has, and the composition may really crystallise or unmix. VASP then calculated the cells in r²SCAN+rVV10 at one k-point, without spin. A cell counts as relaxed if no force is over 0.15 eV/Å. A learned potential proposes how the ions follow a strain or a field, and directions in which it slides are pinned. That can leave one cell's modulus a fifth too high. The moduli are Voigt's averages, an upper bound. Neighbours are counted within 0.4 Å of the sum of their covalent radii but not across four-membered rings, and their means are over the atoms. The mean bond length averages each kind of bond's median. The formation energy is from the elements' crystals and molecules, whose runs had their own cutoff and k-meshes, with no correction. The electrons' responses are plain r²SCAN's. The spectrum is of independent electrons on a finer mesh, with the empty bands raised by HSE06's shift. Tauc's line is fitted where α is 100,000 to 400,000 per cm. The index is at 1550 nm, from that spectrum alone. The index leaves out the defects' absorption, below the Tauc gap or under 0.25 eV in r²SCAN. A nearly gapless cell's index can be a fifth from the others'.", "check_against_measurements": {"summary": "Against measurements on chalcogenide films and glasses, this method's mean error, and its root-mean-square error in a change, were: density 3% low and 4% (32 cases, and 1 with no value); Young's modulus 14% low and 20% (32 cases); index 7% high and 11% (18 cases); dielectric constant κ 4% high and 24% (8 cases, and 2 with no value); Tauc gap 22% low and 29% (27 cases). Over amorphous materials of all sorts, they were 1% high and 2% for 50 bond lengths, and 1% high and 13% for 53 coordination numbers. Between like materials the Tauc gap did no better than predicting no change. There were too few cases to judge dielectric constant κ. No formation energy or thermal conductivity was compared.", "properties": {"density": {"bar": "met", "least_change_taken_as_resolved": "10%"}, "Young's modulus": {"bar": "missed, with an error in a change of 20%, against a bar of 13% and 44% for predicting no change", "least_change_taken_as_resolved": "22%"}, "refractive index": {"bar": "missed, with an error in a change of 11%, against a bar of 3.5% and 22% for predicting no change", "least_change_taken_as_resolved": "13%"}, "mean bond length": {"bar": "missed, with an error in a change of 2.7% among films, against a bar of 2% and 22% for predicting no change", "least_change_taken_as_resolved": "4%"}, "mean coordination number": {"bar": "missed, with an error in a change of 13% (15% among films), against a bar of 10% and 69% for predicting no change", "least_change_taken_as_resolved": "17%"}}, "failed": {"Tauc gap, between like materials": "an error in a change of 29%, against a bar of 9% and 24% for predicting no change"}}, "atoms_in_the_cell": {"As": 27, "Sb": 23, "Se": 50}, "density_g_per_cm3": 4.939, "youngs_modulus_gpa": 18.262, "mean_coordination": 2.66, "mean_bond_length_angstrom": 2.572, "formation_energy_ev_per_atom": -0.082, "refractive_index": 3.348, "tauc_gap_ev": 1.043, "bulk_modulus_gpa": 14.694, "shear_modulus_gpa": 7.062, "hse06_gap_between_levels_at_gamma_ev": 1.266, "failures": ["It gave no response to a field. The electrons didn't reach self-consistency."], "structure_from_the_learned_potential": {"cubic_cell_side_angstrom": 14.343, "positions_angstrom": {"As": [[13.216, 0.098, 5.667], [8.591, 10.059, 10.784], [0.577, 3.743, 8.342], [8.572, 5.679, 9.384], [1.594, 2.727, 6.305], [0.549, 6.273, 3.666], [2.186, 10.294, 1.515], [6.035, 6.88, 7.304], [4.171, 10.796, 9.374], [13.608, 5.548, 7.107], [2.039, 10.946, 10.666], [5.869, 5.88, 5.024], [5.71, 1.697, 11.097], [9.315, 5.812, 4.282], [1.353, 6.95, 6.995], [2.38, 5.645, 5.187], [5.097, 5.205, 10.448], [0.161, 11.749, 1.224], [12.907, 5.907, 14.262], [6.491, 4.723, 8.433], [9.212, 6.303, 0.421], [6.813, 11.29, 2.465], [11.016, 7.059, 13.21], [0.925, 0.43, 6.995], [1.785, 8.528, 10.169], [12.11, 2.177, 6.472], [8.427, 7.483, 7.64]], "Sb": [[5.207, 3.281, 13.864], [5.863, 10.664, 6.188], [5.701, 0.288, 1.578], [0.606, 13.641, 13.596], [13.933, 11.201, 4.163], [8.249, 3.503, 3.248], [10.371, 10.276, 2.935], [9.631, 1.939, 8.963], [3.291, 5.956, 1.138], [0.013, 5.798, 11.933], [11.952, 11.88, 8.006], [8.038, 13.631, 12.044], [9.78, 0.966, 5.513], [4.448, 0.798, 5.095], [4.902, 9.156, 12.304], [1.704, 0.24, 2.577], [8.037, 8.751, 0.109], [4.006, 13.343, 8.628], [11.455, 8.771, 6.367], [11.676, 12.098, 11.716], [12.215, 2.787, 11.656], [13.909, 9.989, 13.548], [9.72, 14.103, 1.315]], "Se": [[12.395, 14.06, 13.26], [3.503, 10.05, 7.18], [2.914, 4.453, 13.423], [3.851, 3.111, 10.517], [3.115, 11.057, 12.79], [1.84, 9.936, 3.913], [11.148, 9.546, 8.887], [2.34, 13.519, 5.504], [13.848, 8.141, 10.923], [10.572, 6.553, 2.398], [2.98, 7.413, 11.897], [4.898, 11.525, 3.885], [3.981, 7.252, 4.349], [12.338, 5.085, 10.486], [13.723, 10.251, 6.755], [11.439, 9.266, 14.186], [7.355, 9.285, 8.851], [1.151, 4.682, 1.998], [4.444, 13.99, 11.108], [12.621, 9.062, 3.423], [11.98, 3.714, 14.142], [7.428, 7.252, 3.831], [5.434, 8.408, 0.42], [9.277, 12.222, 13.825], [3.886, 0.841, 14.235], [0.912, 8.376, 0.71], [6.268, 12.988, 7.331], [5.68, 12.226, 0.595], [7.664, 2.544, 5.606], [9.857, 10.617, 5.524], [13.564, 12.482, 9.911], [2.146, 5.541, 8.778], [12.33, 1.351, 8.687], [11.603, 12.459, 2.44], [10.044, 4.401, 7.973], [7.969, 8.021, 11.954], [6.728, 4.926, 12.131], [10.536, 2.191, 3.317], [9.909, 13.281, 10.183], [0.522, 1.487, 0.566], [9.633, 2.617, 11.465], [8.114, 13.209, 3.256], [13.682, 0.897, 3.47], [6.727, 11.506, 11.285], [3.847, 2.374, 7.089], [5.374, 4.524, 1.836], [6.86, 1.487, 9.039], [13.346, 4.818, 4.832], [7.637, 1.457, 0.311], [3.116, 2.249, 3.392]]}}, "structure_relaxed_by_dft": {"cubic_cell_side_angstrom": 14.34, "positions_angstrom": {"As": [[13.236, 0.051, 5.691], [8.308, 9.952, 10.622], [0.361, 3.723, 7.97], [8.673, 5.552, 9.361], [1.545, 2.74, 5.998], [0.782, 6.264, 3.42], [2.0, 10.331, 1.685], [5.977, 6.399, 7.291], [4.422, 10.865, 9.268], [13.541, 5.601, 6.78], [2.264, 11.167, 10.518], [5.939, 5.695, 4.924], [4.863, 1.326, 11.49], [9.396, 5.639, 4.199], [1.318, 6.967, 6.903], [2.424, 5.646, 5.15], [5.34, 5.083, 10.382], [14.236, 11.598, 1.259], [13.156, 5.766, 14.205], [6.68, 4.318, 8.454], [9.324, 6.093, 0.332], [6.443, 11.944, 2.151], [11.174, 6.782, 13.083], [0.863, 0.62, 7.103], [1.5, 8.993, 9.54], [11.946, 2.068, 6.443], [8.278, 7.301, 7.607]], "Sb": [[5.099, 4.122, 13.673], [5.982, 10.616, 5.93], [5.71, 1.197, 1.397], [0.557, 13.308, 13.619], [13.718, 11.347, 4.141], [8.167, 3.405, 3.241], [10.089, 10.419, 3.217], [9.574, 2.12, 9.177], [3.622, 6.66, 1.389], [0.349, 5.713, 11.934], [11.584, 11.598, 8.315], [7.56, 13.495, 12.561], [9.754, 0.848, 5.332], [4.528, 0.535, 5.668], [4.948, 8.678, 12.289], [1.785, 13.986, 3.04], [8.295, 8.661, 0.098], [4.613, 13.456, 8.614], [11.505, 8.623, 6.409], [11.333, 12.134, 12.134], [12.657, 2.638, 11.517], [13.973, 9.82, 13.38], [9.659, 14.231, 1.296]], "Se": [[12.383, 14.103, 13.548], [3.605, 10.4, 7.022], [3.546, 6.13, 13.102], [3.726, 3.31, 10.611], [3.063, 10.511, 12.675], [1.585, 9.884, 4.022], [11.015, 9.113, 8.979], [2.225, 13.416, 5.84], [14.094, 8.128, 11.095], [10.668, 6.388, 2.332], [3.461, 7.81, 9.927], [4.753, 11.869, 3.876], [4.125, 7.245, 4.462], [12.7, 4.998, 10.45], [13.508, 10.363, 6.847], [11.65, 8.912, 14.216], [6.948, 8.86, 8.887], [1.886, 4.695, 1.928], [3.103, 14.216, 10.928], [12.396, 9.204, 3.422], [12.823, 3.417, 14.048], [7.56, 7.212, 3.99], [5.723, 8.974, 0.598], [8.965, 12.036, 14.282], [3.442, 2.064, 14.259], [1.046, 8.32, 0.646], [6.936, 12.569, 7.251], [5.031, 13.128, 0.548], [7.713, 2.53, 5.66], [9.628, 10.327, 5.801], [13.202, 12.209, 10.22], [1.952, 5.437, 8.711], [11.862, 0.995, 8.606], [11.154, 12.759, 3.204], [10.314, 4.395, 8.039], [8.197, 7.897, 11.948], [7.039, 4.368, 11.987], [10.528, 2.225, 3.227], [9.522, 13.365, 10.728], [1.184, 1.06, 0.671], [10.074, 2.719, 11.638], [7.642, 13.916, 3.057], [13.903, 0.918, 3.549], [6.396, 11.029, 11.609], [3.694, 2.565, 7.084], [5.873, 5.233, 1.506], [6.455, 0.55, 9.769], [13.427, 4.872, 4.468], [7.891, 1.543, 14.091], [3.525, 1.574, 3.445]]}}, "run_times": ["melt and quench on a learned NEP in LAMMPS, and an anneal on PET-MAD-S 1.6, 6 runs (100 atoms): 958 to 1,245 s each on 4 vCPUs (AMD EPYC).", "r²SCAN+rVV10 relaxation in VASP, 6 runs (100 atoms): 857 to 2,923 s each on 16 vCPUs (AMD EPYC, Intel Xeon).", "r²SCAN response to a field in VASP, 3 runs (100 atoms): 1,098 to 2,960 s each on 16 vCPUs (AMD EPYC, Intel Xeon).", "r²SCAN+rVV10 force constants in VASP, 3 runs (100 atoms): 391 to 553 s each on 16 vCPUs (AMD EPYC, Intel Xeon).", "r²SCAN+rVV10 elastic constants in VASP, 6 runs (100 atoms): 851 to 1,194 s each on 16 vCPUs (AMD EPYC, Intel Xeon).", "HSE06 levels in VASP, 4 runs (100 atoms): 156 to 401 s each on 16 vCPUs (AMD EPYC, Intel Xeon).", "r²SCAN optical spectrum in VASP, 4 runs (100 atoms): 402 to 1,083 s each on 16 vCPUs (AMD EPYC).", "r²SCAN response to a field in VASP, with no result: 6,981 s on 16 vCPUs (AMD EPYC)."]}